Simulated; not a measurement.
{"title": "an adsorbed Ru atom taking Br from the terrace, and leaving as RuBr, on Ru(0001) with 1 Br on the cell's terrace", "sort": "a metal adatom's uptake of a ligand, and its desorption", "process": "chemical etching, by neutral molecules or atoms in a vacuum, with no ions, light or solvent", "equation": "*Ru + *Br → RuBr(g)", "notation": "A star marks an atom or group that is bound to the metal, and (g) one molecule in the gas. The adatom is written with every ligand that touches it, whether or not that also touches the terrace.", "surface": "Ru(0001), with one Ru adatom as *Ru, and 1 further Br on the terrace in each cell (1.0 per nm²). A learned potential relaxed 240 arrangements, and DFT 3 of the lowest that have just those ligands on the adatom, a further Br near it and a whole terrace. The lowest that kept those ligands and the terrace in DFT began the search for paths. But the energies count from a form that r²SCAN+rVV10 puts about 0.06 eV lower. It came from a later check, which compared the minima that DFT had already met with any new ones that a learned potential proposed and DFT relaxed, with the further Br at any distance. Another may be lower still.", "series": [{"series": "A metal's adatom takes a ligand from the terrace and desorbs (the element that it takes: Br; the atoms of that element that it already has: 0; its other ligands, which are O atoms: 0; the atoms of that element on the cell's terrace: 1)", "what_changes": "the metal and its face", "here": "Ru on Ru(0001)"}, {"series": "A metal's adatom takes a ligand from the terrace and desorbs (the metal and its face: Ru on Ru(0001); the atoms of that element that it already has: 0; its other ligands, which are O atoms: 0; the atoms of that element on the cell's terrace: 1)", "what_changes": "the element that it takes", "here": "Br"}, {"series": "A metal's adatom takes a ligand from the terrace and desorbs (the metal and its face: Ru on Ru(0001); the element that it takes: Br; its other ligands, which are O atoms: 0; the atoms of that element on the cell's terrace: 1)", "what_changes": "the atoms of that element that it already has", "here": 0}], "method": {"slab": "The slab was cut from the bulk crystal, with 4 atomic layers. The lowest 2 are held at the bulk's places. For this record DFT relaxed all but the 32 held atoms of the slab's 66 (Ru₆₅Br), in a periodic cell of 10.79 by 10.79 Å at 120° (1.01 nm²) that is 22.5 Å high.", "dft": "Plane-wave PAW DFT, with a cutoff of 510 eV (around which the plane waves fade out), a 3×3 mesh of k-points shifted from Γ by 0.5 and 0.5 of a step, Gaussian smearing of 0.2 eV and a dipole correction. Each gas is one molecule in a box, at the same cutoff. Structures were converged on r²SCAN+rVV10's own forces, to 0.03 eV/Å unless a doubt says otherwise, by our optimiser, in which a learned potential only chooses the next point. Each energy is then a single point with a search for lower electronic states, magnetic ones included. The values in rev-vdW-DF2 and RPBE are such single points on r²SCAN+rVV10's structures, and not those methods' own minima or saddles. RPBE has no dispersion term, so can put a state that dispersion binds, as it does a large adsorbed molecule, far too high.", "search": "Paths were searched with the potential PET-MAD (PET-MAD-S 1.6, learned from r²SCAN without spin), with D3(BJ) added. From 2 choices of reacting atoms it relaxed 95 poses with the bonds half made, tried to climb from 1 of them to saddles, and drove the bonds from 10 other starts, and found 10 paths, repeats included. The choices were of these sorts: with Br pulled along the terrace; with Br pulled off the terrace. 4 of the lowest paths were then tried in DFT. The record gives the lowest, preferring those without side reactions. Each saddle has a negative curvature in DFT, and was followed down on both sides. A lower path, or another reaction altogether, may exist. Beside those counts, a second search from 21 new starts, with another learned potential, offered DFT two further paths. The path leaves out a move of over 1 Å on the terrace. So a learned potential tried 146 hops, turns and uptakes, in search of a whole route, with any minima that the terrace's symmetry or an exchange of like atoms relates taken as one. DFT sized 1 route, by a few steps of relaxation at new minima, and across the proposed modes of new saddles.", "zero_point_terms": "They are harmonic, from the vibrations of 8 atoms at and around the reacting bonds, with all the others held.", "warnings": "The optimiser's points go through the program's interface for dynamics, which can warn of a trajectory's energy whenever the search jumps to an unrelated structure. A real change of electronic state at a given structure shows against its single point, and is then listed as a doubt."}, "known_errors": ["This sort of step hasn't been checked against measurements. In a related check of 14 measured bonds of H, O, Cl and I atoms to metals, r²SCAN+rVV10 overbound by a mean 12% (28% in the four with a halogen), where RPBE erred by 5%.", "In 25 such steps whose site and path were searched again, from other seeds and harder, the barrier moved by a mean 0.09 eV (16%). It fell by 0.1 to 0.2 eV in four, and rose by 0.1 to 0.5 eV in six. ", "Energies are electronic ones, extrapolated to no smearing, with no zero-point, thermal or entropy terms and no spin–orbit coupling. They hold for this slab and coverage, and the slab's size wasn't varied for this case.", "The adatom stands for one that a step edge, an ion or earlier etching has supplied, and the cost of making it isn't included. Real metals often etch through a thicker reacted layer, or as dimers and trimers, which weren't calculated."], "doubts": ["The leaving molecule has an open shell, for which semilocal DFT without spin–orbit coupling is less sure. That bears only on the energies to the gas.", "Some of these results are doubtful; see the notes after them."], "reacting_bonds": {"mechanism_searched": "The adatom binds one more Br, which may also stay bound to the terrace. The path ends at the adsorbed RuBr, if that has a minimum, and the desorption is then given only as an energy.", "bonds_to_form": ["Ru65–Br66"], "bonds_free_to_break_or_stay": ["Ru54–Br66", "Ru50–Br66", "Ru49–Br66"]}, "outcome": "One saddle was found on the path. The step's largest rise is from the surface before the step to the products apart. The barrier counts from before a move of 2.7 Å to the path's start, whose own saddle wasn't located. At the path's end the new ligand is on 1 terrace atom.", "values": [{"quantity": "barrier", "definition": "The energy of the saddle less that of the surface before the step. The path itself starts 0.06 eV above the latter, and no saddle between those two was converged.", "eV": {"r²SCAN+rVV10": 0.49, "rev-vdW-DF2": 0.48, "RPBE": 0.42}, "agreement": "The slab's 2 methods with dispersion span 0.01 eV, or 2% of r²SCAN+rVV10's value.", "zero_point_term_to_add_eV": {"r²SCAN+rVV10": -0.01}}, {"quantity": "reverse barrier", "definition": "The energy of the saddle less that of the path's end.", "eV": {"r²SCAN+rVV10": 0.04, "rev-vdW-DF2": 0.04, "RPBE": 0.08}, "agreement": "The slab's 2 methods with dispersion span 0.00 eV.", "zero_point_term_to_add_eV": {"r²SCAN+rVV10": 0.0}}, {"quantity": "largest rise", "definition": "Each method's own largest rise from one state to a later one, between the reactants and the products, among the states that it calculated. In r²SCAN+rVV10 it's from the surface before the step to the products apart.", "eV": {"r²SCAN+rVV10": 5.83, "rev-vdW-DF2": 6.1, "RPBE": 4.6}, "agreement": "The slab's 2 methods with dispersion span 0.27 eV, or 5% of r²SCAN+rVV10's value.", "zero_point_term_to_add_eV": {"r²SCAN+rVV10": -0.05}}, {"quantity": "reaction energy", "definition": "The energy of the products apart less that of the surface before the step. It's negative where the step releases energy. The surface after was relaxed from this path's end, and may not be in its lowest form.", "eV": {"r²SCAN+rVV10": 5.83, "rev-vdW-DF2": 6.1, "RPBE": 4.6}, "agreement": "The slab's 2 methods with dispersion agree on the sign, and span 0.27 eV, or 5% of r²SCAN+rVV10's value. RPBE, without dispersion, has the same sign as r²SCAN+rVV10.", "zero_point_term_to_add_eV": {"r²SCAN+rVV10": -0.05}}, {"quantity": "reaction energy before anything leaves", "definition": "The energy of the path's end less that of the surface before the step. The path's end may not be the adsorbed product's lowest form.", "eV": {"r²SCAN+rVV10": 0.44, "rev-vdW-DF2": 0.44, "RPBE": 0.34}, "agreement": "The slab's 2 methods with dispersion agree on the sign, and span 0.00 eV, or 0% of r²SCAN+rVV10's value. RPBE, without dispersion, has the same sign as r²SCAN+rVV10.", "zero_point_term_to_add_eV": {"r²SCAN+rVV10": -0.01}}, {"quantity": "desorption energy of what leaves", "definition": "The energy of the products apart less that of the path's end. It includes the surface's relaxation afterwards, and no barrier to it was searched for. The path's end may not be the adsorbed product's lowest form.", "eV": {"r²SCAN+rVV10": 5.38, "rev-vdW-DF2": 5.66, "RPBE": 4.26}, "agreement": "The slab's 2 methods with dispersion agree on the sign, and span 0.28 eV, or 5% of r²SCAN+rVV10's value. RPBE, without dispersion, has the same sign as r²SCAN+rVV10.", "zero_point_term_to_add_eV": {"r²SCAN+rVV10": -0.04}}, {"quantity": "reaction energy to the lowest adsorbed product found", "definition": "The energy of the lowest adsorbed product of a separate search, to which no path was calculated, less that of the surface before the step. In it the adatom is on 3 terrace atoms, and has Br at 2.35 Å (clear of the terrace).", "eV": {"r²SCAN+rVV10": 0.31, "rev-vdW-DF2": 0.26, "RPBE": -0.09}, "agreement": "The slab's 2 methods with dispersion agree on the sign, and span 0.05 eV, or 16% of r²SCAN+rVV10's value. RPBE, without dispersion, has the opposite sign to r²SCAN+rVV10."}, {"quantity": "desorption energy from the lowest adsorbed product found", "definition": "The energy of the products apart less that of this adsorbed product. No barrier to it was searched for.", "eV": {"r²SCAN+rVV10": 5.51, "rev-vdW-DF2": 5.84, "RPBE": 4.7}, "agreement": "The slab's 2 methods with dispersion agree on the sign, and span 0.33 eV, or 6% of r²SCAN+rVV10's value. RPBE, without dispersion, has the same sign as r²SCAN+rVV10."}], "rate_constants": {"about": "log₁₀ of rates in s⁻¹ over one saddle at one site, by harmonic transition-state theory. Each takes its method's energies, and r²SCAN+rVV10's quantum vibrations of the atoms that the zero-point terms cover, with those under 50 cm⁻¹ raised to that. The spread is that of the methods with dispersion. It isn't the whole error, since tunnelling, other paths, anharmonic motion and the other atoms' entropy are left out. None is given where a barrier is too low for the theory, or from a molecule that the method binds by under 3kT. They haven't been checked against measurements, and aren't rates of growth or etching.", "tables": [{"of": "From the surface before the step over the saddle. The products lie above this saddle, so the whole step can be far slower.", "rates": [{"celsius": 25, "log10_per_second": {"r²SCAN+rVV10": 4.7, "rev-vdW-DF2": 4.7, "RPBE": 5.8}, "spread_in_decades": 0.0}, {"celsius": 250, "log10_per_second": {"r²SCAN+rVV10": 8.2, "rev-vdW-DF2": 8.2, "RPBE": 8.8}, "spread_in_decades": 0.0}, {"celsius": 600, "log10_per_second": {"r²SCAN+rVV10": 10.1, "rev-vdW-DF2": 10.1, "RPBE": 10.5}, "spread_in_decades": 0.0}]}, {"of": "Backwards from the path's end over the saddle.", "rates": [{"celsius": 25, "log10_per_second": {"r²SCAN+rVV10": 11.5, "rev-vdW-DF2": 11.5, "RPBE": 11.0}, "spread_in_decades": 0.0}, {"celsius": 250, "log10_per_second": {"r²SCAN+rVV10": 11.8, "rev-vdW-DF2": 11.8, "RPBE": 11.5}, "spread_in_decades": 0.0}, {"celsius": 600, "log10_per_second": {"r²SCAN+rVV10": 12.0, "rev-vdW-DF2": 12.0, "RPBE": 11.8}, "spread_in_decades": 0.0}]}]}, "notes": ["In rev-vdW-DF2 the atoms' moments differ much from r²SCAN+rVV10's in the path's end.", "In RPBE the atoms' moments differ much from r²SCAN+rVV10's in the path's end."], "states": {"about": "All of these are r²SCAN+rVV10's, unless a key names another method. An atom's number is its place in the cell, and a bonded neighbour is any atom within about 1.3 times the sum of the covalent radii, which at a saddle can be a mere contact. Energies count from the surface before the step, with any arriving gas far away. An imaginary wavenumber is from DFT's curvature along a direction that the optimiser's model gave, so its size is a lower limit. Atoms' moments are Hirshfeld's. Where a molecule has no bound empty level, its LUMO is a state of its box. A d band's centre is taken from 10 eV below the Fermi level to 5 eV above. The dipole is the whole cell's, and is positive where its positive end is on top.", "in_order": [{"state": "the surface before the step", "is": "a minimum", "energy_eV": 0.0, "lengths_Å": {"Ru65–Br66": 6.23, "Ru54–Br66": 2.6, "Ru50–Br66": 2.6, "Ru49–Br66": 2.6}, "bonded_neighbours_Å": {"Ru49": "9 Ru at 2.58 to 2.72, Br66 2.60", "Ru50": "9 Ru at 2.58 to 2.72, Br66 2.60", "Ru54": "9 Ru at 2.58 to 2.72, Br66 2.60", "Ru65": "Ru60 2.36, Ru56 2.36, Ru57 2.36", "Br66": "Ru54 2.60, Ru49 2.60, Ru50 2.60"}, "bader_charges_e": {"Ru49": 0.05, "Ru50": 0.05, "Ru54": 0.05, "Ru65": -0.06, "Br66": -0.38}, "moments_muB": {"cell": 0.84, "Ru49": 0.0, "Ru50": 0.0, "Ru54": 0.0, "Ru65": 0.66, "Br66": 0.0}, "work_function_eV": 4.6, "d_band_centres_from_the_fermi_level_eV": {"Ru49": -1.77, "Ru50": -1.77, "Ru54": -1.77, "Ru65": -1.58}, "dipole_e_Å": 0.32}, {"state": "the path's start", "is": "a minimum", "energy_eV": 0.06, "lengths_Å": {"Ru65–Br66": 4.18, "Ru54–Br66": 2.61, "Ru50–Br66": 2.6, "Ru49–Br66": 2.59}, "other_bonds_since_the_reactants": "Ru55–Ru65 and Ru59–Ru65 formed, and Ru56–Ru65 and Ru57–Ru65 parted"}, {"state": "the saddle", "is": "a saddle", "energy_eV": 0.49, "lengths_Å": {"Ru65–Br66": 2.76, "Ru54–Br66": 2.57, "Ru50–Br66": 3.19, "Ru49–Br66": 3.78}, "angles_deg": {"Ru54–Br66–Ru65": 80, "Ru50–Br66–Ru65": 93, "Ru49–Br66–Ru65": 123}, "imaginary_wavenumber_per_cm": 42, "bonded_neighbours_Å": {"Ru49": "9 Ru at 2.54 to 2.74", "Ru50": "9 Ru at 2.56 to 2.74", "Ru54": "Br66 2.57, 9 Ru at 2.59 to 2.75", "Ru65": "Ru59 2.33, Ru55 2.34, Ru60 2.45, Br66 2.76", "Br66": "Ru54 2.57, Ru65 2.76"}, "bader_charges_e": {"Ru49": -0.04, "Ru50": 0.0, "Ru54": 0.06, "Ru65": 0.08, "Br66": -0.44}, "moments_muB": {"cell": 0.76, "Ru49": 0.0, "Ru50": -0.03, "Ru54": 0.04, "Ru65": 0.6, "Br66": 0.01}, "work_function_eV": 4.89, "dipole_e_Å": 0.15, "other_bonds_since_the_reactants": "Ru55–Ru65 and Ru59–Ru65 formed, and Ru56–Ru65 and Ru57–Ru65 parted"}, {"state": "the path's end", "is": "a minimum", "energy_eV": 0.44, "lengths_Å": {"Ru65–Br66": 2.62, "Ru54–Br66": 2.6, "Ru50–Br66": 3.8, "Ru49–Br66": 4.06}, "bonded_neighbours_Å": {"Ru49": "9 Ru at 2.55 to 2.72", "Ru50": "9 Ru at 2.56 to 2.72", "Ru54": "Br66 2.60, 9 Ru at 2.61 to 2.75", "Ru65": "Ru59 2.32, Ru55 2.32, Ru60 2.50, Br66 2.62", "Br66": "Ru54 2.60, Ru65 2.62"}, "bader_charges_e": {"Ru49": -0.04, "Ru50": -0.03, "Ru54": 0.07, "Ru65": 0.12, "Br66": -0.44}, "moments_muB": {"cell": 0.86, "Ru49": 0.0, "Ru50": -0.02, "Ru54": 0.05, "Ru65": 0.66, "Br66": 0.01}, "work_function_eV": 5.01, "dipole_e_Å": 0.09, "other_bonds_since_the_reactants": "Ru55–Ru65 and Ru59–Ru65 formed, and Ru56–Ru65 and Ru57–Ru65 parted"}, {"state": "the surface after the step", "is": "a minimum", "bonded_neighbours_Å": {"Ru49": "9 Ru at 2.57 to 2.70", "Ru50": "9 Ru at 2.57 to 2.70", "Ru54": "9 Ru at 2.57 to 2.70"}, "bader_charges_e": {"Ru49": -0.06, "Ru50": -0.06, "Ru54": -0.06}, "work_function_eV": 5.15, "dipole_e_Å": 0.02}, {"state": "the leaving gas", "is": "a molecule of RuBr", "lengths_Å": {"Ru65–Br66": 2.34}, "bonded_neighbours_Å": {"Ru65": "Br66 2.34", "Br66": "Ru65 2.34"}, "bader_charges_e": {"Ru65": 0.43, "Br66": -0.43}, "moments_muB": {"molecule": 3.0, "Ru65": 2.81, "Br66": 0.19}, "homo_lumo_gap_eV": {"r²SCAN+rVV10": 1.29}}]}, "structures": {"about": "Positions in Å of the reacting groups and the atoms that hold them, with the vacuum along +z. The minima and saddles are r²SCAN+rVV10's. The slab is periodic in its plane, so two bonded atoms may be printed a cell apart.", "the path's start": "Ru49 1.34 0.77 12.31; Ru50 0.00 3.13 12.32; Ru54 2.70 3.09 12.31; Ru55 1.23 5.42 12.37; Ru59 4.18 5.38 12.38; Ru60 2.69 7.94 12.37; Ru65 2.69 6.24 14.00; Br66 1.33 2.31 14.40", "the saddle": "Ru49 1.34 0.75 12.30; Ru50 0.00 3.14 12.33; Ru54 2.69 3.10 12.33; Ru55 1.20 5.41 12.32; Ru59 4.19 5.38 12.36; Ru60 2.70 7.94 12.39; Ru65 2.68 6.09 13.99; Br66 2.01 3.52 14.77", "the path's end": "Ru49 1.33 0.76 12.30; Ru50 -0.03 3.12 12.31; Ru54 2.69 3.10 12.36; Ru55 1.19 5.39 12.34; Ru59 4.20 5.39 12.34; Ru60 2.69 7.92 12.39; Ru65 2.70 6.00 14.00; Br66 2.69 3.55 14.92"}, "notes_on_the_results": {"doubts": ["The single point of the surface before the step has a force of 0.18 eV/Å, where the run that made its structure had 0.01. That run had no spin, and the single point has moments.", "The single point of the saddle has a force of 0.18 eV/Å, where the run that made its structure had 0.01. That run had no spin, and the single point has moments.", "The single point of the path's end has a force of 0.23 eV/Å, where the run that made its structure had 0.02. That run had no spin, and the single point has moments."]}, "run_times": ["search for an adatom's site with the learned potential PET-MAD and D3(BJ), 2 runs (66 atoms): 278 to 288 s each on 16 vCPUs (AMD EPYC, Intel Xeon).", "r²SCAN+rVV10 relaxation, with the learned potential PET-MAD choosing the steps, 9 runs (64 to 66 atoms): 108 to 1,147 s each on 16 vCPUs (AMD EPYC, AMD EPYC 9755, Intel Xeon).", "r²SCAN+rVV10 single point, with a search for lower electronic states, 12 runs (64 to 66 atoms): 548 to 1,726 s each on 16 vCPUs (AMD EPYC, AMD EPYC 9755, Intel Xeon, Intel Xeon 6975P-C).", "r²SCAN+rVV10 relaxations of a molecule in the DFT code, from several shapes and spins (2 atoms): 791 s on 8 vCPUs (AMD EPYC).", "search for the step's paths with the learned potential PET-MAD and D3(BJ) (66 atoms): 361 s on 16 vCPUs (Intel Xeon).", "starts for a second search with the learned potential PET-MAD and D3(BJ) (66 atoms): 204 s on 8 vCPUs (AMD EPYC).", "searches for saddles and their ends with a learned potential, and not DFT, 6 runs (66 atoms): 5 to 35 s each on one shared H100.", "single points on a second search's paths with the learned potential PET-MAD and D3(BJ) (66 atoms): 40 s on 4 vCPUs (AMD EPYC).", "r²SCAN+rVV10 search for saddles and their ends in the DFT code, with the learned potential PET-MAD choosing the steps (66 atoms): 1,119 s on 16 vCPUs (AMD EPYC).", "r²SCAN+rVV10 relaxation of a molecule in the DFT code, with the learned potential PET-MAD choosing the steps, 2 runs (2 atoms): 52 to 79 s each on 8 vCPUs (AMD EPYC).", "r²SCAN+rVV10 single point of a molecule in the DFT code, with a search for lower electronic states, 2 runs (2 atoms): 39 to 92 s each on 8 vCPUs (AMD EPYC, Intel Xeon).", "rev-vdW-DF2 single point of a molecule in the DFT code, with a search for lower electronic states (2 atoms): 141 s on 8 vCPUs (Intel Xeon).", "RPBE single point of a molecule in the DFT code, with a search for lower electronic states (2 atoms): 64 s on 8 vCPUs (Intel Xeon).", "rev-vdW-DF2 single point, with a search for lower electronic states, 2 runs (66 atoms): 380 to 445 s each on 16 vCPUs (AMD EPYC 9755).", "RPBE single point, with a search for lower electronic states, 2 runs (66 atoms): 364 to 409 s each on 16 vCPUs (AMD EPYC 9755, Intel Xeon 6975P-C).", "rev-vdW-DF2 single points on 3 structures in the DFT code, with a search for lower electronic states (66 atoms): 827 s on 16 vCPUs (Intel Xeon).", "RPBE single points on 3 structures in the DFT code, with a search for lower electronic states (66 atoms): 606 s on 16 vCPUs (AMD EPYC).", "r²SCAN+rVV10 force constants by finite differences in the DFT code, 4 runs (64 to 66 atoms): 773 to 2,292 s each on 16 vCPUs (AMD EPYC, AMD EPYC 9755, Intel Xeon).", "r²SCAN+rVV10 force constants by finite differences in the DFT code (2 atoms): 133 s on 8 vCPUs (AMD EPYC).", "relaxations with a learned potential, and not DFT (66 atoms): 1 s on one shared H100.", "r²SCAN+rVV10 rough relaxation of a proposed saddle across its mode in the DFT code, with the learned potential PET-MAD choosing the steps, 2 runs (66 atoms): 138 to 146 s each on 16 vCPUs (AMD EPYC 9755).", "r²SCAN+rVV10 rough relaxation of a proposed minimum in the DFT code, with the learned potential PET-MAD choosing the steps (66 atoms): 163 s on 16 vCPUs (AMD EPYC 9755)."]}